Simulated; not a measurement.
{"formula": "KFe2Se3", "space_group": "Cmcm", "property": "orbital make-up of the electronic states", "method": {"name": "r²SCAN, with Löwdin's projections of the states", "program": "our DFT code", "known_error": "In our tests on 61 crystals, our DFT code and VASP agreed within 0.05 eV on a centre and 1 point on a share nine times in ten, but another choice of orbitals often changes a share by 10 to 60% of itself, and typically moves a centre by 0.1 eV, or by 0.3 for an early metal's d and 0.7 for a metal's p."}, "notes": ["Our DFT code projects the states on free atoms' orbitals, made orthogonal by Löwdin's method, and our own script averages over energy, so counts and shares are approximate.", "A shell's centre is the mean energy of the middle 80% of its filled states, over all its element's atoms, and its marks are the means around their 10% and 90% points. Its count includes its share of the bonds, so a formally empty shell has one too.", "Energies are from the valence-band top, and states are counted down to −12 eV, or −17 for K 3p and Se 4p. A shell may have gaps between its marks, so its centre is a mean and needn't be a level. Weight in a distant band can pull a mark far out, and the centre too.", "The shares of the highest filled and the lowest empty state are means over any states that are degenerate with them. Those within 0.3 eV can differ, since a flatter band nearby can outweigh that state.", "The rest of the states lies in shells that aren't named, such as most elements' outer s, or in no orbital, as between the atoms. Most metals' empty p shells aren't projected on, so their neighbours' counts and shares take in part of that weight.", "These states are calculated without spin–orbit coupling, which would split Se 4p.", "The remaining notes are on the crystal's structure and ground state.", "r²SCAN can choose the wrong magnetic order, or give one to a crystal that really has none."], "caution": "The crystal's structure or ground state is in some doubt; see the notes after the results.", "values": {"filled_shells": {"K 3p": {"electrons_per_atom": 6.0, "centre_eV": -13.92, "lower_mark_eV": -14.0, "upper_mark_eV": -13.8}, "Fe 3d": {"electrons_per_atom": 6.4, "centre_eV": -3.17, "lower_mark_eV": -4.8, "upper_mark_eV": -0.7}, "Se 4p": {"electrons_per_atom": 4.8, "centre_eV": -2.62, "lower_mark_eV": -4.8, "upper_mark_eV": -0.7}}, "shares_within_0.3_eV_of_the_valence_band_top_percent": {"Fe 3d": 61, "Se 4p": 34, "the rest": 5}, "shares_within_0.3_eV_of_the_conduction_band_bottom_percent": {"Fe 3d": 75, "Se 4p": 19, "the rest": 6}, "shares_of_the_highest_filled_state_percent": {"Se 4p": 69, "Fe 3d": 28, "the rest": 3}, "shares_of_the_lowest_empty_state_percent": {"Fe 3d": 72, "Se 4p": 19, "the rest": 8}}, "structure": {"cell": {"a": 9.346, "b": 11.753, "c": 5.694}, "sites": [["K", "4c", 0, 0.1664, 0.25], ["Fe", "8e", 0.355, 0, 0], ["Se", "4c", 0, 0.6227, 0.25], ["Se", "8g", 0.2185, 0.8849, 0.25]], "relaxed_in": "r²SCAN", "starting_structure": "a calculated one from the Materials Project"}, "ground_state": {"method": "r²SCAN", "program": "our DFT code", "energy_above_hull_meV_per_atom": 0, "magnetic_order": "antiferromagnetic"}, "notes_on_the_results": {"notes": ["The highest energy at which K 3p holds most of the states is −13.78 eV, with no empty range between that and the next filled states.", "The remaining notes are on the crystal's structure and ground state.", "Without a U, the gap in r²SCAN of a compound with moments on an open d shell can be several times too narrow."]}, "run_times": {"this_property": ["Our DFT code, r²SCAN single point with density of states (24 atoms, 60 k-points, 320-point k-mesh for the density of states, spin-polarised): 2.5 min on 16 vCPUs (AMD EPYC)."]}}